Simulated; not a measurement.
{"formula": "Sc2TiTaN4", "space_group": "P2/m", "property": "optical response and colour of a metal", "method": {"name": "r²SCAN", "program": "dft", "known_error": "In our tests on 21 metals, its reflectance near 633 nm missed the measured one by 4 percentage points in the median, but by 19 to 28 in copper, TiN and AuAl₂, and in an earlier test by 38 in VN."}, "notes": ["The spectrum is that of independent particles, without local fields or spin–orbit coupling. The free electrons' damping isn't calculated, but taken as 0.1 eV. The transitions between bands are smeared by 0.1 eV, and their lifetimes, which would smooth peaks and dips, are left out.", "A reflectance is a flat surface's at normal incidence, and the colour is that of its mirror reflection in daylight. They and ε are means over polarisations. The film is free-standing and has that mean ε, and the sunlight is AM1.5G. The sphere is far smaller than the wavelength, and a value for a range is a mean over photon energy.", "The lowest plasmon is taken as the first energy at which ε₁ rises through zero with an ε₂ under 2, or under 5 if that zero is sharp. The strongest peak of energy loss can lie far higher. Over 8 eV ε₁ often grazes zero, so the plasmon can be many eV wide, and another zero could have counted. Its energy hasn't been tested against measurement."], "structure": {"cell": {"a": 5.355, "b": 3.095, "c": 5.409, "beta": 109.21}, "sites": [["Sc", "1a", 0, 0, 0], ["Sc", "1e", 0.5, 0.5, 0], ["Ti", "1f", 0, 0.5, 0.5], ["Ta", "1g", 0.5, 0, 0.5], ["N", "2m", 0.2461, 0, 0.7384], ["N", "2n", 0.2522, 0.5, 0.2591]], "relaxed_in": "r²SCAN", "starting_structure": "a calculated one from the Alexandria database"}, "values": {"unscreened_plasma_energy_of_free_electrons_eV": 6.05, "least_unscreened_plasma_energy_over_polarisations_eV": 5.26, "polarisation_of_plasmon_and_onset": "in the direction in which the crystal conducts best", "lowest_plasmon_eV": 15.33, "interband_onset_eV": null, "reflectance_percent": {"450 nm": 22, "550 nm": 65, "633 nm": 78, "650 nm": 79}, "permittivity_at_633_nm": {"ε1": -8.5, "ε2": 4.4}, "interband_ε2": {"0.5 eV": 47, "0.75 eV": 9.8, "1 eV": 9.4, "1.25 eV": 21, "1.5 eV": 9.1, "2 eV": 3.7, "3 eV": 2.3, "5 eV": 5.2}, "plasmonic_quality_−ε1/ε2_at_633_nm": 1.9, "colour_CIELAB": {"L*": 84, "a*": -2, "b*": 45, "C*": 45}, "sunlight_absorbed_by_an_opaque_piece_percent": 31, "daylight_through_a_10_nm_film_percent": 66, "width_of_hyperbolic_range_eV": 0.04, "absorption_of_a_small_sphere_in_water_um2_per_um3": {"400 to 700 nm": 46, "700 to 1350 nm": 3.4}, "mean_interband_ε2_from_800_to_2500_nm": 16}, "ground_state": {"method": "r²SCAN", "program": "dft", "energy_above_hull_meV_per_atom": 60, "magnetic_order": "none"}, "notes_on_the_results": {"notes": ["The free electrons' plasma energy is 6.05 eV (6.4 along b, 6.4 at 4° from a and 5.3 nearly perpendicular to the ab plane). The plasmon is given for light polarised in the direction in which the crystal conducts best. That polarisation's ε₁ first rises through zero at 2.74 eV, but with an ε₂ of 2.3 that is too damped to count as a plasmon. With such a loss a zero counts only if its width is under a fifth of its energy, and this one's width is 0.73 eV. The lowest zero that is sharp, or has little loss, is the plasmon at 15.33 eV.", "Up to 8 eV, the mean ε₂ of the transitions between bands has a local peak of 23 at 1.2 eV. For light polarised in the direction in which the crystal conducts best, the ε₂ of the transitions between bands is already over 1 at 0.3 eV, the lowest energy that is looked at, so no onset is given. A clear window, in which it stays under 1 just above the plasmon, is looked for only where the plasmon lies under 5 eV.", "At 633 nm, by axis, ε is −9.2 + 7.5i nearly perpendicular to the ab plane, −8.2 + 2.7i along b and −8.0 + 3.0i at 8° from a. Depending on the polarisation, the reflectance runs from 69 to 82%, a contrast of 13 points.", "Between 0.5 and 5 eV, a small sphere of it in water absorbs with its most prominent peak at 2.33 eV, where its cross-section for each volume is 92 μm² per μm³ and ε is −3.3 + 2.2i for the polarisation that absorbs most. The sphere's plasmon needs ε₁ near −3.5 and a small ε₂.", "From 0.91 eV to 1.17 eV, ε₁ is negative for one polarisation and positive for another, and that is the widest of several such stretches. But to count as hyperbolic it has to be larger in size than ε₂ in both, and no such range is 0.05 eV wide. Within that stretch it comes nearest at 0.99 eV, where ε is −46 + 11i at 3° from a and 16 + 15i nearly perpendicular to the ab plane."]}, "run_times": {"this_property": ["r²SCAN single point with independent-particle optics (8 atoms, 686 k-points, 85 bands, k·p interpolation between the k-points): 87 s on 4 vCPUs (AMD EPYC)."]}}